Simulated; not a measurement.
{"formula": "Ce2PmSm3N6", "space_group": "C2/m", "property": "band gap", "method": {"name": "HSE06, without phonons or spin–orbit coupling", "program": "our DFT code", "known_error": "In our tests HSE06 left no gap in two magnets that are measured to have one of about 1 eV or more."}, "notes": ["The calculation keeps the crystal's symmetry, so it could miss a gap that needs orbitals or charges to order, or atoms to pair.", "The remaining notes are on the crystal's structure and ground state.", "Pm and Sm are calculated as trivalent, with their 4f electrons held in the core, so those moments and levels are left out. Their PAW files are pslibrary's, regenerated with an added f projector that was set by agreement with VASP.", "r²SCAN leaves the 4f electron of trivalent Ce at the Fermi level, which can make an insulator a metal. A partly filled 4f shell has several states in r²SCAN, and a calculation can end in one that is up to 0.1 eV per atom above the lowest.", "r²SCAN can give a metal moments that are too large, or that the real one lacks, and can choose the wrong order."], "caution": "The crystal's structure or ground state is in some doubt; see the notes after the results.", "values": {"band_gap_eV": 0.0, "sizes_of_the_largest_moments_within_atomic_spheres_μB": {"Ce": 0.75}}, "structure": {"cell": {"a": 6.199, "b": 10.736, "c": 6.202, "beta": 109.46}, "sites": [["Ce", "4g", 0, 0.3333, 0], ["Pm", "2a", 0, 0, 0], ["Sm", "2d", 0, 0.5, 0.5], ["Sm", "4h", 0, 0.1669, 0.5], ["N", "4i", 0.2569, 0, 0.7524], ["N", "8j", 0.2481, 0.3303, 0.7535]], "relaxed_in": "r²SCAN", "starting_structure": "a calculated one from the Alexandria database"}, "ground_state": {"method": "r²SCAN", "program": "our DFT code", "energy_above_hull_meV_per_atom": 0, "band_gap_eV": 0.0, "magnetic_order_without_the_4f_moments_of_Pm_and_Sm": "antiferromagnetic", "kind_of_order_is_decided_in_this_method": false}, "notes_on_the_results": {"notes": ["The remaining notes are on the crystal's structure and ground state.", "The magnetic order is undecided, since the lowest states are too close to rank with confidence."]}, "run_times": {"this_property": ["Our DFT code, HSE06 single point with band energies, unfinished (24 atoms, 45 k-points, bands at 12 k-points, spin-polarised): 5.0 h on 16 vCPUs (Intel Xeon).", "Our DFT code, PBEsol+U single point, 2 runs (24 atoms, 9 k-points, spin-polarised): 34 s to 4.0 min each on 4 vCPUs (Intel Xeon).", "Our DFT code, PBEsol+U search for the lowest filling of the orbitals (24 atoms, 9 k-points, spin-polarised, light settings): 5.1 min on 4 vCPUs (Intel Xeon).", "Our DFT code, HSE06 single point with band energies (24 atoms, 45 k-points, bands at 12 k-points, spin-polarised): 6.3 h on 32 vCPUs (Intel Xeon).", "Together these used 284 vCPU-hours."]}}